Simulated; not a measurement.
{"formula": "Bi2SbTe3", "space_group": "P-3m1", "property": "orbital make-up of the electronic states", "method": {"name": "r²SCAN+rVV10, with Löwdin's projections of the states", "program": "our DFT code", "known_error": "In our tests on 61 crystals, our DFT code and VASP agreed within 0.05 eV on a centre and 1 point on a share nine times in ten, but another choice of orbitals often changes a share by 10 to 60% of itself, and typically moves a centre by 0.1 eV, or by 0.3 for an early metal's d and 0.7 for a metal's p."}, "notes": ["Our DFT code projects the states on free atoms' orbitals, made orthogonal by Löwdin's method, and our own script averages over energy, so counts and shares are approximate.", "A shell's centre is the mean energy of the middle 80% of its filled states, over all its element's atoms, and its marks are the means around their 10% and 90% points. Its count includes its share of the bonds, so a formally empty shell has one too.", "Energies are from the Fermi level, and states are counted down to −17 eV. A shell may have gaps between its marks, so its centre is a mean and needn't be a level. Weight in a distant band can pull a mark far out, and the centre too.", "Densities of states are of both spins, and are converged to about 5%, except beside narrow peaks and in dips. Those at the Fermi level are averaged over about 0.1 eV, so beside a steep edge they take in its tail.", "The rest of the states lies in shells that aren't named, such as most elements' outer s, or in no orbital, as between the atoms.", "These states are calculated without spin–orbit coupling, which would split Bi 6p, Sb 5p and Te 5p."], "caution": "The crystal's structure or ground state is in some doubt; see the notes after the results.", "structure": {"cell": {"a": 4.38, "c": 24.576}, "sites": [["Bi", "2c", 0, 0, 0.1297], ["Bi", "2d", "1/3", "2/3", 0.4659], ["Sb", "2d", "1/3", "2/3", 0.7086], ["Te", "2c", 0, 0, 0.359], ["Te", "2d", "1/3", "2/3", 0.2132], ["Te", "2d", "1/3", "2/3", 0.9404]], "relaxed_in": "r²SCAN+rVV10", "starting_structure": "a calculated one from the Open Quantum Materials Database"}, "values": {"filled_shells": {"Bi 6s": {"electrons_per_atom": 1.9, "centre_eV": -11.07, "lower_mark_eV": -13.2, "upper_mark_eV": -6.0}, "Bi 6p": {"electrons_per_atom": 2.9, "centre_eV": -3.22, "lower_mark_eV": null, "upper_mark_eV": -1.1}, "Sb 5s": {"electrons_per_atom": 1.9, "centre_eV": -9.36, "lower_mark_eV": -12.7, "upper_mark_eV": -2.6}, "Sb 5p": {"electrons_per_atom": 2.8, "centre_eV": null, "lower_mark_eV": null, "upper_mark_eV": -2.1}, "Te 5s": {"electrons_per_atom": 1.9, "centre_eV": -11.51, "lower_mark_eV": -13.1, "upper_mark_eV": -7.7}, "Te 5p": {"electrons_per_atom": 4.3, "centre_eV": -3.02, "lower_mark_eV": -6.0, "upper_mark_eV": -1.2}}, "states_at_the_fermi_level_per_eV_per_atom": 0.019, "mean_states_per_eV_per_atom_in_ranges_from_the_fermi_level": {"−1.5 to 0 eV": 0.41, "−0.3 to 0 eV": 0.052, "0 to 0.3 eV": 0.037, "0 to 1.5 eV": 0.56}, "shares_at_the_fermi_level_percent": {"Sb 5p": 35, "Bi 6p": 30, "Te 5p": 19, "Te 5s": 9, "Bi 6s": 3, "Sb 5s": 1, "the rest": 3}, "states_at_the_fermi_level_per_eV_per_atom_of_its_element": {"Bi 6s": 0.002, "Bi 6p": 0.017, "Sb 5s": 0.001, "Sb 5p": 0.039, "Te 5s": 0.004, "Te 5p": 0.007}}, "ground_state": {"method": "r²SCAN+rVV10", "program": "our DFT code", "energy_above_hull_meV_per_atom": 56, "magnetic_order": "none"}, "notes_on_the_results": {"notes": ["Part of Sb 5p lies far down, among the s bands, which pull its lower mark down to −9.4 eV, and can pull its centre too, which comes out at −4.24 eV, so neither is given as a value.", "Part of Bi 6p lies far down, among the s bands, which pull its lower mark down to −8.4 eV, so that isn't given as a value.", "Within 1.5 eV of the Fermi level the density of states, per eV and atom and averaged over about 0.1 eV, is highest (1.03) at +1.05 eV. Within 1.5 eV of the Fermi level it is lowest (0.016) at +0.05 eV.", "The remaining notes are on the crystal's structure and ground state.", "Another structure of this formula, one from OQMD in space group P-3m1 too but with its atoms arranged differently, lies 49 meV per atom below the crystal.", "The ground state's bands, in r²SCAN+rVV10, touch or overlap only slightly, and that functional can close a real gap.", "Spin–orbit coupling takes the ground state's density of states at the Fermi level from 0.02 to 0.07 per eV per atom."]}, "run_times": {"this_property": ["Our DFT code, r²SCAN+rVV10 single point with density of states (12 atoms, 192 k-points, 867-point k-mesh for the density of states): 34 s on 16 vCPUs (AMD EPYC)."]}}